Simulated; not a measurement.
{"material": "amorphous Hf₆₈Zr₃₂ oxynitride with 41% N", "family": "amorphous high-κ oxides", "design": {"base": "Hf", "second": "Zr", "second_percent": 32, "third": null, "third_percent": 0, "fourth": null, "fourth_percent": 0, "nitrogen": 41}, "nominal_atomic_percent": {"Hf": 25.57, "N": 25.59, "O": 36.82, "Zr": 12.03}, "method": "The learned potential PET-MAD-S 1.6 cooled 6 melts of about 100 atoms (starting temperature 4400 to 4500 K) at 97 to 890 K/ps, with its pressure corrected to DFT's, to 45% of their starting temperature, and then to 300 K in a few ps. r²SCAN+rVV10 then relaxed each glass's atoms and volume at 0 K. Springs kept the hot anions from pairing. So fast a quench leaves more disorder than a real glass has, and the composition may really crystallise or unmix. VASP then calculated the cells in r²SCAN+rVV10 at one k-point, without spin. A cell counts as relaxed if no force is over 0.15 eV/Å. A learned potential proposes how the ions follow a strain or a field, and directions in which it slides are pinned. That can leave one cell's modulus a fifth too high. The moduli are Voigt's averages, an upper bound. Neighbours are counted within 1.32 times the cation's usual distance to its three nearest anions, and their means are over the cations. The mean bond length averages each kind of bond's median. The formation energy is from the elements' crystals and molecules, whose runs had their own cutoff and k-meshes, with no correction. The electrons' responses are plain r²SCAN's. The spectrum is of independent electrons on a finer mesh, with the empty bands raised by HSE06's shift. Tauc's line is fitted where α is 30,000 to 200,000 per cm, and no gap is given where it ends well below the cells' lowest transitions. The index is at 633 nm, from ε∞ in a finite field, with that spectrum's dispersion.", "check_against_measurements": {"summary": "Against measurements on dense films and bulk glasses of oxides and oxynitrides, this method's mean error, and its root-mean-square error in a change, were: density 1% low and 5% (45 cases); Young's modulus 18% low and 21% (29 cases); index 1% high and 3% (34 cases); dielectric constant κ 3% low and 37% (76 cases); Tauc gap 13% low and 23% (31 cases, and 1 with no value). Over amorphous materials of all sorts, they were 1% high and 2% for 50 bond lengths, and 1% high and 13% for 53 coordination numbers. No formation energy or thermal conductivity was compared.", "properties": {"density": {"bar": "met", "least_change_taken_as_resolved": "12%"}, "Young's modulus": {"bar": "missed, with an error in a change of 21% (23% among films), against a bar of 11% and 64% for predicting no change", "least_change_taken_as_resolved": "26%"}, "refractive index": {"bar": "missed, with an error in a change of 4.1% among films, against a bar of 3.5% and 19% for predicting no change", "least_change_taken_as_resolved": "7%"}, "dielectric constant κ": {"bar": "missed, with an error in a change of 37% (45% among films), against a bar of 15% and 90% for predicting no change", "least_change_taken_as_resolved": "57%"}, "Tauc gap": {"bar": "missed, with an error in a change of 23%, against a bar of 9% and 39% for predicting no change", "least_change_taken_as_resolved": "26%"}, "mean bond length": {"bar": "missed, with an error in a change of 2.7% among films, against a bar of 2% and 22% for predicting no change", "least_change_taken_as_resolved": "4%"}, "mean coordination number": {"bar": "missed, with an error in a change of 13% (15% among films), against a bar of 10% and 69% for predicting no change", "least_change_taken_as_resolved": "17%"}}}, "known_limit": "In the comparison with measurements, five of nine films with much La or Zr had a calculated κ of 1.6 to 1.8 times the measured one, though two of LaLuO₃ had a third too little. So a rise in κ that comes from adding either may not be real.", "density_g_per_cm3": {"mean": 8.39, "standard_error": 0.086, "cells": 6}, "youngs_modulus_gpa": {"mean": 150.032, "standard_error": 7.857, "cells": 6}, "refractive_index": {"mean": 2.437, "standard_error": 0.012, "cells": 4}, "static_dielectric_constant": {"mean": 24.026, "standard_error": 1.387, "cells": 4}, "tauc_gap_ev": {"mean": 3.3, "standard_error": 0.087, "cells": 4}, "mean_coordination": {"mean": 5.881, "standard_error": 0.055, "cells": 6}, "mean_bond_length_angstrom": {"mean": 2.131, "standard_error": 0.004, "cells": 6}, "formation_energy_ev_per_atom": {"mean": -2.84, "standard_error": 0.012, "cells": 6}, "reuss_lower_bound_on_youngs_modulus_gpa": 133.817, "neighbours": {"Hf": {"N": {"number": 2.688, "median_distance_angstrom": 2.134}, "O": {"number": 3.227, "median_distance_angstrom": 2.122}}, "N": {"Hf": {"number": 2.688, "median_distance_angstrom": 2.134}, "Zr": {"number": 1.117, "median_distance_angstrom": 2.126}}, "O": {"Hf": {"number": 2.249, "median_distance_angstrom": 2.122}, "Zr": {"number": 1.113, "median_distance_angstrom": 2.146}}, "Zr": {"N": {"number": 2.389, "median_distance_angstrom": 2.126}, "O": {"number": 3.417, "median_distance_angstrom": 2.146}}}, "spectrum": {"note": "Near and below the gap it includes the defect states that so fast a quench leaves.", "photon_energy_ev": [2.3, 2.8, 3.3, 3.8, 4.3, 4.8, 5.3, 5.8, 6.3], "epsilon_2": [0.0, 0.0, 0.034, 0.564, 1.688, 3.148, 4.4, 5.207, 5.636]}, "notes_on_the_results": {"remarks": ["1 of the 6 melts showed Bragg peaks at first, and ended amorphous only when cooled again, faster.", "HSE06's highest filled and lowest empty levels at Γ, which may be a defect's, lie 3.32, 3.32, 3.29, 3.33 eV apart in the cells. It puts the six levels on each side of the gap 0.82 eV further apart, on average, than r²SCAN does.", "Tauc's line is fitted to the cells' mean r²SCAN spectrum of independent electrons, raised by that much, where α is 30,000 to 200,000 cm⁻¹. α first reaches 10,000 cm⁻¹ at 3.45 eV and 100,000 cm⁻¹ at 4.20 eV.", "The cells' own indices are 2.440, 2.467, 2.432, 2.408, and those cells' mean density is 8.477 g/cm³."]}, "run_times": ["melt and quench on the learned potential PET-MAD-S 1.6 (with VASP's single points, to correct its pressure), 6 runs (96 to 101 atoms): 6,349 to 12,218 s each on 4 vCPUs (AMD EPYC).", "r²SCAN+rVV10 relaxation in VASP, 6 runs (96 to 101 atoms): 492 to 2,614 s each on 16 vCPUs (AMD EPYC).", "r²SCAN response to a field in VASP, 4 runs (96 to 101 atoms): 979 to 2,492 s each on 16 vCPUs (AMD EPYC, Intel Xeon).", "r²SCAN+rVV10 force constants in VASP, 4 runs (96 to 101 atoms): 543 to 999 s each on 16 vCPUs (AMD EPYC, Intel Xeon).", "r²SCAN+rVV10 elastic constants in VASP, 6 runs (96 to 101 atoms): 887 to 1,796 s each on 16 vCPUs (AMD EPYC, Intel Xeon).", "HSE06 levels in VASP, 4 runs (96 to 101 atoms): 209 to 447 s each on 16 vCPUs (AMD EPYC, Intel Xeon).", "r²SCAN optical spectrum in VASP, 4 runs (96 to 101 atoms): 619 to 1,171 s each on 16 vCPUs (AMD EPYC, Intel Xeon)."]}